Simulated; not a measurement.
{"material": "Fm-3m Co(111) on Im-3m Cr(100)", "family": "joints between two conductors", "design": {"substrate": "Cr", "film": "Co Fm-3m", "fit": 1}, "method": "One abrupt interface between two stoichiometric slabs in vacuum, at 0 K, with the film strained to the substrate. Indices are on the axes of each space group's standard setting. Each crystal was relaxed beforehand in r²SCAN+rVV10 in VASP. The learned potential PET-MAD ranked its faces and endings, and with D3 chose the arrangement, and but for magnetic metals and some other magnets set the film's thinning and inner displacements and each slab's far face, which DFT holds as they are. r²SCAN+rVV10 in our DFT code (PAW, 480 eV, dipole correction) relaxed up to 6 Å on each side of the interface, and the same atoms of each slab alone, for up to three pairs of endings. The values are those of the pair with the highest work of separation less the cost of its two cuts, which is the potential's less what the bare slabs gain in DFT.", "check_against_measurements": {"summary": "The works were compared with published values for 30 pairs. The 6 pairs of solid elements, whose values rest on estimated surface energies, were 0.27 J/m² off (root mean square), but the 24 of a metal on a carbide, nitride or boride, mostly measured as liquid drops and then raised by 28% (the median by which the solid metals' calculated surface energies exceed their liquids' measured surface tensions), were 1.3 J/m² too high on average, and their differences hardly beat predicting none (1.15 against 1.26 J/m²). The work functions of 41 faces, nearly all of elements, were 0.31 eV off, and 0.11 eV too low on average. Works between other compounds, and the distance, are unchecked. About a fifth of the library was added after this comparison: most of its magnets, ordered alloys and semimetals, every crystal of over 24 atoms, and those with Pr, Nd or a noble gas.", "properties": {"work of separation": {"bar": "missed, with an error in a change of 1.18 J/m², against a bar of 0.45 and 1.44 for predicting no change", "least_change_taken_as_resolved": "1.45 J/m²"}, "contact potential": {"bar": "missed, with an error in a change of 0.41 eV, against a bar of 0.30 and 0.82 for predicting no change", "least_change_taken_as_resolved": "0.45 eV"}}}, "warnings": ["r²SCAN makes chromium's moments several times too large, and its real order is a spin-density wave, so these values needn't be real chromium's.", "Only one relative direction of the two magnets' spins was tried.", "Chromium's calculated lattice constant is 2.3% over the measured one, so the strains aren't real chromium's.", "Nothing tests how far the two crystals would react in time, or whether this interface could be grown. Other faces, endings or oxygen contents can give very different values."], "substrate": {"formula": "Cr", "space_group": "Im-3m", "lattice_lengths_A": [2.951, 2.951, 2.951], "face": "(100)", "cells_in_the_ending": 1, "outer_planes_before_relaxing": "Cr, Cr at 1.5 Å, Cr at 3.0 Å", "space_group_note": "The group is that without the spins. The cell was relaxed in a magnetic order of lower symmetry.", "bare_work_function_eV": 3.82}, "film": {"formula": "Co", "space_group": "Fm-3m", "lattice_lengths_A": [3.502, 3.502, 3.502], "face": "(111)", "cells_in_the_ending": 1, "outer_planes_before_relaxing": "Co, Co at 2.0 Å", "note": "The lattice lengths are the unstrained crystal's, and the bare levels the strained film's.", "bare_work_function_eV": 5.22}, "fit": "5 cells of Co(111) on 3 of Cr(100), with [1-21] along [011], in 26.1 Å² and 54 atoms; the film is strained by +1.1% and −2.7% in the plane and +0.9% along its normal", "values": {"work_of_separation_J_per_m2": 3.3, "shortest_distance_across_A": 2.42, "contact_potential_eV": 1.4}, "standard_errors": {}, "definitions": {"work_of_separation_J_per_m2": "The energy to part the interface into two relaxed slabs, with the film still strained.", "shortest_distance_across_A": "The shortest distance between an atom of the substrate and one of the film.", "contact_potential_eV": "The film's work function less the substrate's, on the bare faces that join."}, "search": ["the learned potential PET-MAD, with D3's dispersion, relaxed 32 placings, and has a work of separation of 5.41 J/m² for this one", "Cr ends, before relaxing and in one cell of its face, in Cr, Cr at 1.5 Å, Cr at 3.0 Å", "the potential has no spin, and was given V in place of Cr and Ni in place of Co", "in the search, magnetic Cr kept its bulk's structure throughout", "in the search, ferromagnetic Co kept its bulk's structure throughout"], "other_endings": [], "bonding": "shortest distance across 2.42 Å (Co–Cr, the film's atom first); contacts within 1.17 times their covalent radii and 0.7 Å of both atoms' shortest: Co–Cr 42.1 per nm² at 2.42–3.10 Å", "magnetism": ["bulk Cr is antiferromagnetic, with 2.7 µB on Cr, which came lowest from 3 collinear starts in VASP's r²SCAN before it was relaxed, by 293 meV for each magnetic atom; longer and non-collinear orders weren't tried, and the real crystal's may differ", "in our DFT code's spheres, which differ from VASP's, its magnetic atoms nearest the interface have 2.7 µB on Cr, against 3.3 µB on Cr at the bare face; inside the slab they have 2.5 µB on Cr", "Cr's cells are counted as magnetic ones, and its slab's moments needn't cancel", "with spins started as in the bulk, the joined cell has 53.9 µB, and its parts 54.6"], "moments_of_the_structures_atoms_bohr_magnetons": [-3.29, 2.65, -2.47, 2.51, -2.45, 2.5, -2.37, 2.68, -3.29, 2.65, -2.47, 2.51, -2.45, 2.5, -2.36, 2.68, -3.29, 2.65, -2.47, 2.51, -2.45, 2.5, -2.37, 2.66, 2.01, 1.94, 1.94, 1.94, 1.94, 1.92, 2.02, 1.94, 1.95, 1.94, 1.92, 1.9, 2.01, 1.94, 1.95, 1.94, 1.92, 1.9, 2.02, 1.95, 1.94, 1.94, 1.94, 1.97, 2.02, 1.94, 1.95, 1.95, 1.94, 1.92], "structure": {"cell_A": [[2.951, 2.951, 0.0], [-5.902, 2.951, 0.0], [0.0, 0.0, 35.84]], "symbols": "Cr Cr Cr Cr Cr Cr Cr Cr Cr Cr Cr Cr Cr Cr Cr Cr Cr Cr Cr Cr Cr Cr Cr Cr Co Co Co Co Co Co Co Co Co Co Co Co Co Co Co Co Co Co Co Co Co Co Co Co Co Co Co Co Co Co", "substrate_atoms": 24, "positions_from_the_learned_potential_A": [[-1.48, 4.43, 6.69], [-2.95, 2.95, 8.16], [-1.48, 4.43, 9.64], [-2.95, 2.95, 11.11], [-1.48, 4.43, 12.59], [-2.95, 2.95, 14.06], [-1.48, 4.43, 15.54], [-2.95, 2.95, 17.01], [1.48, 1.48, 6.69], [0.0, 0.0, 8.16], [1.48, 1.48, 9.64], [0.0, 0.0, 11.11], [1.48, 1.48, 12.59], [0.0, 0.0, 14.06], [1.48, 1.48, 15.54], [0.0, 0.0, 17.01], [-1.48, 1.48, 6.69], [0.0, 2.95, 8.16], [-1.48, 1.48, 9.64], [0.0, 2.95, 11.11], [-1.48, 1.48, 12.59], [0.0, 2.95, 14.06], [-1.48, 1.48, 15.54], [0.0, 2.95, 17.01], [-3.55, 3.01, 29.15], [-2.17, 2.62, 27.11], [-3.15, 1.63, 25.07], [-3.55, 3.01, 23.03], [-2.17, 2.62, 20.99], [-3.15, 1.63, 18.95], [0.59, 1.83, 29.15], [-3.94, 4.39, 27.11], [-4.92, 3.4, 25.07], [0.59, 1.83, 23.03], [-3.94, 4.39, 20.99], [-4.92, 3.4, 18.95], [-2.96, 5.37, 29.15], [-1.58, 4.98, 27.11], [-2.56, 3.99, 25.07], [-2.96, 5.37, 23.03], [-1.58, 4.98, 20.99], [-2.56, 3.99, 18.95], [-1.18, 3.6, 29.15], [0.19, 3.21, 27.11], [-0.79, 2.22, 25.07], [-1.18, 3.6, 23.03], [0.19, 3.21, 20.99], [-0.79, 2.22, 18.95], [-1.77, 1.24, 29.15], [-0.4, 0.85, 27.11], [1.57, 2.81, 25.07], [-1.77, 1.24, 23.03], [-0.4, 0.85, 20.99], [1.57, 2.81, 18.95]], "relaxed_positions_A": [[-1.48, 4.43, 6.69], [-2.95, 2.95, 8.16], [-1.48, 4.43, 9.64], [-2.95, 2.95, 11.11], [-1.48, 4.43, 12.59], [-2.95, 2.95, 14.05], [-1.48, 4.43, 15.54], [-2.96, 2.93, 16.94], [1.48, 1.48, 6.69], [0.0, 0.0, 8.16], [1.48, 1.48, 9.64], [0.0, 0.0, 11.11], [1.48, 1.48, 12.58], [0.0, 0.0, 14.05], [1.47, 1.47, 15.54], [-0.03, -0.01, 16.94], [-1.48, 1.48, 6.69], [0.0, 2.95, 8.16], [-1.48, 1.48, 9.64], [0.0, 2.95, 11.11], [-1.47, 1.48, 12.58], [0.0, 2.96, 14.04], [-1.46, 1.5, 15.53], [0.04, 3.0, 16.92], [-3.47, 3.1, 29.22], [-2.09, 2.7, 27.18], [-3.07, 1.72, 25.14], [-3.5, 3.05, 23.11], [-2.17, 2.63, 21.06], [-3.22, 1.55, 19.08], [0.66, 1.92, 29.22], [-3.86, 4.47, 27.18], [-4.84, 3.49, 25.14], [0.62, 1.87, 23.11], [-3.92, 4.4, 21.12], [-4.91, 3.4, 19.09], [-2.88, 5.46, 29.22], [-1.5, 5.06, 27.18], [-2.48, 4.08, 25.14], [-2.91, 5.41, 23.11], [-1.56, 5.0, 21.11], [-2.57, 4.0, 19.09], [-1.11, 3.69, 29.22], [0.27, 3.29, 27.18], [-0.71, 2.31, 25.14], [-1.15, 3.64, 23.11], [0.19, 3.2, 21.08], [-0.9, 2.11, 19.01], [-1.7, 1.32, 29.22], [-0.32, 0.93, 27.18], [1.65, 2.9, 25.14], [-1.74, 1.28, 23.1], [-0.39, 0.85, 21.06], [1.49, 2.75, 19.08]], "largest_force_eV_per_A": 0.038}, "run_times": ["structure search with the learned potential PET-MAD and D3 (54 atoms): 45 s on 16 vCPUs (AMD EPYC).", "r²SCAN+rVV10 relaxation of a slab in our DFT code, 3 runs (24 to 54 atoms): 60 to 835 s each on 16 vCPUs (Intel Xeon).", "r²SCAN+rVV10 single point of a slab in our DFT code, 3 runs (24 to 54 atoms): 78 to 470 s each on 16 vCPUs (AMD EPYC, Intel Xeon)."]}